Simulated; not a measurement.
{"formula": "CaCu2Zn3", "space_group": "P6/mmm", "property": "electric field gradients and quadrupole couplings", "method": {"name": "r²SCAN", "program": "dft", "known_error": "In our tests on 74 crystals, 83 quadrupole couplings of various elements lay typically 10% from the measured ones, and within 25% four times in five, though small ones can be far off."}, "notes": ["The gradients are for atoms at rest. Vzz is the tensor's principal value of largest size. A coupling is the size of eQVzz/h, for the isotope's tabulated quadrupole moment Q (Stone, IAEA, INDC(NDS)-0833, 2021)."], "caution": "Some of these results are doubtful; see the notes after them.", "values": {"sites": {"Ca": {"Vzz_1e21_V_per_m2": 2.22, "asymmetry": 0.0, "isotope": "43Ca", "quadrupole_coupling_size_MHz": 2.19, "highest_NQR_line_MHz": 0.47}, "Cu": {"Vzz_1e21_V_per_m2": -1.18, "asymmetry": 0.0, "Vzz_axis": "along c", "isotope": "63Cu", "quadrupole_coupling_size_MHz": 6.27, "highest_NQR_line_MHz": 3.13}, "Zn": {"Vzz_1e21_V_per_m2": 5.14, "asymmetry": 0.47, "isotope": "67Zn", "quadrupole_coupling_size_MHz": 15.2, "highest_NQR_line_MHz": 4.38}}}, "structure": {"cell": {"a": 5.211, "c": 4.099}, "sites": [["Ca", "1a", 0, 0, 0], ["Cu", "2c", "1/3", "2/3", 0], ["Zn", "3g", 0.5, 0, 0.5]], "relaxed_in": "r²SCAN", "starting_structure": "a calculated one from the Alexandria database"}, "ground_state": {"method": "r²SCAN", "program": "dft", "energy_above_hull_meV_per_atom": 0, "magnetic_order": "none"}, "notes_on_the_results": {"notes": ["By Löwdin's projections, Cu's d orbitals hold 9.80 electrons, and dxy + dx²−y² − (dxz + dyz)/2 − dz² is +0.02, with z along the axis of Vzz. These counts move charge from anions to cations, so they compare only between sites with like neighbours, and to about 0.03 electron. A positive imbalance makes Vzz more positive, but uneven p orbitals, which aren't counted, often outweigh it.", "At Ca and Zn, a coarser mesh of k-points may change the gradient by up to a quarter, or by 0.04 × 10²¹ V/m² where it is small."]}, "run_times": {"this_property": ["r²SCAN single point with electric field gradients, 2 runs (6 atoms): 19 s (2,304 k-points) and 39 s (5,120 k-points) on 4 vCPUs (AMD EPYC).", "r²SCAN single point (6 atoms, 1,200 k-points): 17 s on 4 vCPUs (AMD EPYC).", "Together these used 5.0 vCPU-minutes."]}}